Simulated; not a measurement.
{"formula": "NaMgMoF6", "space_group": "P-31c", "property": "Bader charges", "method": {"name": "r²SCAN+U (U = 2.7 eV on Mo), with Bader's analysis of the density", "program": "our DFT code", "known_error": "In our tests on over 100 crystals, our DFT code's and VASP's mean charges of an element differed by 0.01 e in the median, and by about 0.3 e at most, in perchlorates, where our DFT code's match a calculation with all the electrons."}, "notes": ["A Bader charge is not an oxidation state: in a salt it's usually smaller, and in an alloy it also counts how the atoms share the space.", "Our own script averages the atoms' charges, and gives any maximum of the density on a bond between two like atoms of a non-metal or metalloid to those atoms.", "The remaining notes are on the crystal's structure and ground state.", "The gap in r²SCAN+U may be too narrow, but a U on Mo or W can also open a gap in a crystal that is really a metal.", "r²SCAN+U can choose the wrong magnetic order, or give one to a crystal that really has none."], "caution": "The crystal's structure or ground state is in some doubt; see the notes after the results.", "structure": {"cell": {"a": 5.398, "c": 9.376}, "sites": [["Na", "2b", 0, 0, 0], ["Mg", "2c", "1/3", "2/3", 0.25], ["Mo", "2d", "2/3", "1/3", 0.25], ["F", "12i", 0.0108, 0.3598, 0.139]], "relaxed_in": "r²SCAN+U (U = 2.7 eV on Mo)", "starting_structure": "a calculated one from the Alexandria database"}, "values": {"mean_charges_e": {"Na": 0.92, "Mg": 1.79, "Mo": 2.16, "F": -0.81}, "mean_basin_volumes_Å3": {"Na": 8.3, "Mg": 4.5, "Mo": 13.3, "F": 15.4}}, "ground_state": {"method": "r²SCAN+U", "program": "our DFT code", "energy_above_hull_meV_per_atom": 21, "magnetic_order": "ferromagnetic", "kind_of_order_is_decided_in_this_method": false}, "notes_on_the_results": {"notes": ["The remaining notes are on the crystal's structure and ground state.", "The magnetic order is undecided, since the lowest states are too close to rank with confidence."]}, "run_times": {"this_property": ["Our DFT code, r²SCAN+U single point with Bader charges (18 atoms, 196 k-points, spin-polarised): 18 s on 16 vCPUs (Intel Xeon)."]}}